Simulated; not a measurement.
{"formula": "Fr2TlCrF6", "space_group": "Fm-3m", "property": "relaxed structure and formation energy", "method": {"name": "r²SCAN+U (U = 1 eV on Cr)", "program": "our DFT code", "known_error": "On oxides and halides with a U in our tests, it missed measured formation enthalpies by 0.03 eV per atom and volumes by 1% on average."}, "notes": ["DFT took every step of the relaxation. No distortion of lower symmetry was looked for, except any that an order of spins or orbitals brings, so the crystal may be unstable against one.", "The values with spin–orbit coupling rest on a further run, with no atom moved and the spins started along c. All the others leave it out. In our tests on six compounds, our DFT code and VASP differed by 0.01 eV per atom on average in the coupling's effect on the formation energy.", "The hull is built from a list of measured and predicted phases of these elements, in the same method. Most of those were relaxed by a learned potential and then loosely by DFT, which in a few left the potential's cell as it was.", "The energies of the metals with a U, and of O₂, F₂ and Cl₂, each have a shift that is fitted to measured formation enthalpies.", "In our tests on fluorides of Cr and Co, the method favoured the metal's higher valence by about 0.2 eV per metal atom, which bears on the energy above the hull.", "Our list of phases has no other structure of this formula, so none was compared.", "Nearly all the compounds of Fr from which the hull is built are copies of like elements' compounds, so a missing competing phase is likelier than usual.", "Francium has no stable isotope, so this crystal is radioactive.", "In our tests on five chlorides and bromides, the gap in r²SCAN with a U was up to 1.5 eV too narrow. We have tested no fluoride, whose gap may be several eV too narrow.", "With spin–orbit coupling a gap in r²SCAN+U is usually too narrow, so it needn't be nearer the real one than the gap without.", "r²SCAN+U can choose the wrong magnetic order, or give one to a crystal that really has none."], "caution": "Some of these results are doubtful; see the notes after them.", "structure": {"cell": {"a": 9.256}, "sites": [["Fr", "8c", 0.25, 0.25, 0.25], ["Tl", "4a", 0, 0, 0], ["Cr", "4b", 0.5, 0.5, 0.5], ["F", "24e", 0.292, 0, 0]], "relaxed_in": "r²SCAN+U (U = 1 eV on Cr)", "before_relaxation": {"source": "a guess, made by putting other elements into another crystal's structure, with its cell estimated from like compounds, by learned potentials and a fit to DFT's volumes", "space_group": "Fm-3m", "cell": {"a": 9.283}, "sites": [["Fr", "8c", 0.25, 0.25, 0.25], ["Tl", "4a", 0, 0, 0], ["Cr", "4b", 0.5, 0.5, 0.5], ["F", "24e", 0.29, 0, 0]]}}, "values": {"formation_energy_eV_per_atom": -2.873, "energy_above_hull_meV_per_atom": 0, "band_gap_eV": 3.9, "gap_is_direct": false, "least_direct_gap_eV": 3.92, "density_g_per_cm3": 6.84, "volume_Å3_per_atom": 19.82, "magnetic_order": "ferromagnetic", "kind_of_order_is_decided_in_this_method": false, "net_moment_μB_per_formula_unit": 3.0, "formation_energy_with_spin_orbit_eV_per_atom": -2.854, "band_gap_with_spin_orbit_eV": 3.69, "dimensions_of_bonding": 3, "is_polar": false, "nearest_neighbours_Å": {"Cr–F": 1.93, "Tl–F": 2.7, "Fr–F": 3.3}, "neighbours": {"Fr": "12 F at 3.30 Å [distorted FrF₁₂ cuboctahedron]", "Tl": "6 F at 2.70 Å [TlF₆ octahedron]", "Cr": "6 F at 1.93 Å [CrF₆ octahedron]", "F": "1 Cr at 1.93 Å, 1 Tl at 2.70 Å (Cr–F–Tl 180°) and 4 Fr at 3.30 Å"}, "lowest_mixture_of_other_formulas": [{"formula": "Fr3CrF6", "space_group": "P2_1/c", "share_of_atoms": 0.667, "formation_energy_eV_per_atom": -3.045, "structure_is_by_analogy": true}, {"formula": "Tl3CrF6", "space_group": "P2_1/c", "share_of_atoms": 0.333, "formation_energy_eV_per_atom": -2.423, "structure_is_by_analogy": true}], "energy_above_that_mixture_meV_per_atom": -36}, "notes_on_the_results": {"notes": ["Another state ties with parallel spins, which are shown by convention.", "The lowest orders that were compared lie within 1 meV per magnetic atom of each other, so in this method the crystal would order only below about 10 K, if at all, unless other pairs of spins couple more strongly.", "Through its 6 F, Tl shares corners with 6 Cr. Through its 6 F, Cr shares corners with 6 Tl. That count leaves out Fr.", "The formation energy is relative to bcc Fr (a calculated form, as the solid has never been made), hcp Tl, Cr's fitted energy and F₂'s fitted energy.", "The relaxed crystal is itself among the listed phases, one built by analogy with a form of Cs₂TlCrF₆.", "The magnetic order is undecided, since the lowest states are too close to rank with confidence.", "The gap depends on the order: in r²SCAN+U and on the same k-points, another state, with opposed spins and no net moment, has a gap that is 0.15 eV wider.", "Occupations of the d shells' natural orbitals, out of 1 for each spin, with U = 1 eV on Cr: Cr, majority 0.98 × 3, 0.25 × 2 and minority 0.20 × 2, 0.09 × 3.", "The band gap is indirect, from Γ to a point near k = (0.48, 0.48, 0.1). Both edges of the gap belong to the majority spin. The least direct gap within one spin lies at a point near k = (0.46, 0.46, 0.04). Here k is in the reciprocal axes of the conventional cell."]}, "run_times": {"relaxation_and_ground_state": ["Our DFT code, r²SCAN+U single point, 6 runs: from 12 s (10 atoms, 4×4×4 k-mesh, spin-polarised, light settings) to 26 s (10 atoms, 6×6×6 k-mesh, spin-polarised) on 4 vCPUs (Intel Xeon), summing to 2.0 min.", "Our DFT code, r²SCAN+U single point (20 atoms, 108 k-points, spin-polarised): 12 s on 16 vCPUs (AMD EPYC).", "Our DFT code, r²SCAN+U relaxation (10 atoms, 4×4×4 k-mesh, spin-polarised, 5 steps): 25 s on 4 vCPUs (AMD EPYC).", "Our DFT code, r²SCAN+U single point with band energies, 4 runs (10 atoms, spin-polarised): from 10 s (3×3×3 k-mesh, bands at 14 k-points) to 45 s (6×6×6 k-mesh, bands at 11 k-points) on 4 vCPUs, summing to 1.9 min.", "Our DFT code, r²SCAN+U+SOC single point with band energies (10 atoms, 3×3×3 k-mesh, bands at 14 k-points): 54 s on 4 vCPUs (AMD EPYC).", "Our DFT code, r²SCAN+U+SOC single point with band energies (10 atoms, 3×3×3 k-mesh, with a search for the band edges over many further k-points): 2.6 min on 16 vCPUs (Intel Xeon).", "Together these used 65 vCPU-minutes."]}}